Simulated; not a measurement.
{"formula": "AgCuSe2", "space_group": "C2/m", "property": "optical response and colour of a metal", "method": {"name": "r²SCAN", "program": "dft", "known_error": "In our tests on 21 metals, its reflectance near 633 nm missed the measured one by 4 percentage points in the median, but by 19 to 28 in copper, TiN and AuAl₂, and in an earlier test by 38 in VN."}, "notes": ["The spectrum is that of independent particles, without local fields or spin–orbit coupling. The free electrons' damping isn't calculated, but taken as 0.1 eV. The transitions between bands are smeared by 0.1 eV, and their lifetimes, which would smooth peaks and dips, are left out.", "A reflectance is a flat surface's at normal incidence, and the colour is that of its mirror reflection in daylight. They and ε are means over polarisations. The film is free-standing and has that mean ε, and the sunlight is AM1.5G. The sphere is far smaller than the wavelength, and a value for a range is a mean over photon energy.", "r²SCAN puts the filled d bands of Ag and Cu too high, so any transitions from them begin too low, in a true metal by some tenths of an eV.", "The lowest plasmon is taken as the first energy at which ε₁ rises through zero with an ε₂ under 2, or under 5 if that zero is sharp. The strongest peak of energy loss can lie far higher."], "values": {"unscreened_plasma_energy_of_free_electrons_eV": 2.85, "least_unscreened_plasma_energy_over_polarisations_eV": 1.48, "polarisation_of_plasmon_and_onset": "in the direction in which the crystal conducts best", "lowest_plasmon_eV": 3.21, "interband_onset_eV": 0.62, "width_of_clear_window_above_plasmon_eV": 0.0, "reflectance_percent": {"450 nm": 46, "550 nm": 50, "633 nm": 55, "650 nm": 56}, "permittivity_at_633_nm": {"ε1": -5.4, "ε2": 11}, "interband_ε2": {"0.5 eV": 0.77, "0.75 eV": 14, "1 eV": 45, "1.25 eV": 29, "1.5 eV": 18, "2 eV": 10, "3 eV": 2.9, "5 eV": 9.1}, "plasmonic_quality_−ε1/ε2_at_633_nm": 0.48, "colour_CIELAB": {"L*": 77, "a*": 0, "b*": 5, "C*": 5}, "sunlight_absorbed_by_an_opaque_piece_percent": 49, "daylight_through_a_10_nm_film_percent": 44, "width_of_hyperbolic_range_eV": 0.5, "absorption_of_a_small_sphere_in_water_um2_per_um3": {"400 to 700 nm": 31, "700 to 1350 nm": 4.1}, "mean_interband_ε2_from_800_to_2500_nm": 24}, "structure": {"cell": {"a": 7.75, "b": 3.564, "c": 6.48, "beta": 112.4}, "sites": [["Ag", "2a", 0, 0, 0], ["Cu", "2d", 0, 0.5, 0.5], ["Se", "4i", 0.1676, 0, 0.7278]], "relaxed_in": "r²SCAN", "starting_structure": "a calculated one from the Alexandria database"}, "ground_state": {"method": "r²SCAN", "program": "dft", "energy_above_hull_meV_per_atom": 12, "magnetic_order": "none"}, "notes_on_the_results": {"notes": ["The free electrons' plasma energy is 2.85 eV (3.4 along b, 3.3 at 44° from c and 1.5 at 22° from a). The plasmon is given for light polarised in the direction in which the crystal conducts best. That polarisation's ε₁ first rises through zero at 0.51 eV, but with an ε₂ of 8.4 that is too damped to count as a plasmon. The lowest zero that is sharp, or has little loss, is the plasmon at 3.21 eV.", "Up to 8 eV, the mean ε₂ of the transitions between bands has local peaks of 47 at 1.0 eV and 9.9 at 5.2 eV. For light polarised in the direction in which the crystal conducts best, the ε₂ of the transitions between bands first reaches 1 at 0.62 eV. It is over 1 at the plasmon, so no clear window, in which it would stay under 1, opens there.", "At 633 nm, by axis, ε is −16 + 9.7i along b, −5.6 + 14i at 52° from a and 5.2 + 9.7i at 29° from c. Depending on the polarisation, the reflectance runs from 33 to 79%, a contrast of 46 points.", "Between 0.5 and 5 eV, a small sphere of it in water absorbs with its most prominent peak at 2.80 eV, where its cross-section for each volume is 68 μm² per μm³ and ε is −3.1 + 1.8i for the polarisation that absorbs most. The sphere's plasmon needs ε₁ near −3.5 and a small ε₂.", "From 2.51 eV to 3.01 eV the crystal is hyperbolic: ε₁ is negative for one polarisation and positive for another, and in both larger in size than ε₂. The loss matters least at 2.74 eV, where ε is −3.6 + 2.0i along b and 4.3 + 2.3i at 20° from a. Its lower end is set by the positive ε₁, and just beyond it ε is 3.7 + 3.7i at 15° from a. Its upper end is set by the negative ε₁, and just beyond it ε is −1.4 + 1.4i along b."]}, "run_times": {"this_property": ["r²SCAN single point with independent-particle optics (4 atoms, 720 k-points, 25 empty bands, k·p interpolation between the k-points): 37 min on 4 vCPUs (AMD EPYC)."]}}